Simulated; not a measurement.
{"formula": "Cs3Ho2TmSe6", "space_group": "C2/m", "property": "band gap", "method": {"name": "HSE06, without phonons or spin–orbit coupling", "program": "our DFT code", "known_error": "In our tests on six semiconductors with 4f electrons in the core, HSE06's gap was narrower than the measured one, mostly an edge of absorption, by 0.35 eV on average and by up to 0.6."}, "notes": ["HSE06's band edges were sought on its k-mesh, at points where the ground state's bands lie at or near their edges, and where its own levels pointed to a narrower gap. So a place that symmetry doesn't fix is usually taken from those bands, and is only rough.", "Real 4f levels can lie within the gap, and absorb light below it.", "Coordinates of k are in the reciprocal axes of the conventional cell.", "The remaining notes are on the crystal's structure and ground state.", "Ho and Tm are calculated as trivalent, with their 4f electrons held in the core, so those moments and levels are left out. Their PAW files are pslibrary's, regenerated with an added f projector that was set by agreement with VASP.", "Tm's empty 4f level may really lie below the conduction band, and narrow the gap."], "structure": {"cell": {"a": 7.224, "b": 12.515, "c": 8.646, "beta": 106.17}, "sites": [["Cs", "2a", 0, 0, 0], ["Cs", "4g", 0, 0.3327, 0], ["Ho", "4h", 0, 0.1666, 0.5], ["Tm", "2d", 0, 0.5, 0.5], ["Se", "4i", 0.2306, 0, 0.6855], ["Se", "8j", 0.2274, 0.3344, 0.6852]], "relaxed_in": "r²SCAN+rVV10", "starting_structure": "a calculated one from the Alexandria database"}, "values": {"band_gap_eV": 2.57, "gap_type": "indirect", "valence_top_at": "Γ", "conduction_bottom_at": "zone-boundary point k = (0, 1, 0)", "least_direct_gap_eV": 3.06, "least_direct_gap_at": "near k = (0.51, 0.3, −0.45)"}, "ground_state": {"method": "r²SCAN+rVV10", "program": "our DFT code", "energy_above_hull_meV_per_atom": 2, "band_gap_eV": 2.09, "magnetic_order_without_4f_moments": "none"}, "run_times": {"this_property": ["Our DFT code, HSE06 single point with band energies (12 atoms, 30 k-points, bands at 4 k-points): 5.1 min on 16 vCPUs (Intel Xeon)."]}}